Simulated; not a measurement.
{"formula": "Cd4TeSeS2", "space_group": "I-42m", "property": "point defect", "of": {"defect": "Se on S's site"}, "method": {"name": "r²SCAN+rVV10 supercell at one k-point, searched from several starting structures in PBEsol, corrected for its size, and set against HSE06's band edges", "program": "VASP 6.6.1, with our DFT code for the band edges and the permittivity, and pydefect 0.10.1 for the correction", "known_error": "This sort of defect wasn't checked systematically, but donors' levels deeper than 0.1 eV were 0.4 eV from measured ones on average, and anion vacancies' 0.6 eV; formation energies were 0.5 eV off for Schottky and Frenkel pairs, nearly all in halides, and a like calculation of neutral oxygen vacancies was 0.8 eV off."}, "notes": ["Charges from +2 to −2 were calculated, in a supercell of 48 atoms whose images lie 11.4 Å apart. There, at one mean-value k-point, away from Γ, VASP relaxed 16 defect structures with PBEsol, and then, with r²SCAN+rVV10, the best at each charge that the defect held. A relaxation stops, often at its first step in the second functional, once it is predicted to gain under 4 meV more in the first or 8 meV in the second, and that gain is counted. One that runs out of steps may have up to 50 meV left. The size correction (after Kumagai and Oba) uses a static permittivity of 9.8.", "An electron that might trap itself beside it wasn't sought. Only the nearest neighbours are listed, so longer bonds may be left out.", "The remaining notes are on the crystal's structure and ground state.", "Without spin–orbit coupling, a narrow gap in r²SCAN+rVV10 of a compound of Sb, Te, Hg or Tl can be too wide as well as too narrow.", "With spin–orbit coupling a gap in r²SCAN+rVV10 is usually too narrow, so it needn't be nearer the real one than the gap without."], "caution": "Some of these results are doubtful; see the notes after them.", "values": {"host_band_gap_eV": 1.59, "stable_charges": [0], "transition_levels": [], "formation_energy_with_fermi_level_at_valence_band_top_eV": {"0": -0.02}, "formation_energy_with_fermi_level_in_mid_gap_eV": -0.02, "growth_for_these_energies": {"favours_the_defect": "most", "chemical_potentials_from_elements_at_0_K_eV": {"Se": -0.42, "S": -0.54}, "in_equilibrium_with": ["the phases into which the crystal would decompose, in its place", "solid CdS from the Materials Project", "solid CdSe from the Materials Project"]}}, "structure": {"cell": {"a": 6.09, "c": 12.104}, "sites": [["Cd", "8i", 0.2392, 0.2392, 0.3644], ["Te", "2a", 0, 0, 0], ["Se", "2b", 0, 0, 0.5], ["S", "4d", 0, 0.5, 0.25]], "relaxed_in": "r²SCAN+rVV10", "starting_structure": "a calculated one from the Alexandria database"}, "ground_state": {"method": "r²SCAN+rVV10", "program": "our DFT code", "energy_above_hull_meV_per_atom": 24, "magnetic_order": "none"}, "notes_on_the_results": {"notes": ["Aligned by the mean electrostatic potential, HSE06's valence-band top lies 0.28 eV below r²SCAN+rVV10's, and its conduction-band bottom 0.24 eV above r²SCAN+rVV10's, whose gap is 1.07 eV with the supercell's settings. These values leave out spin–orbit coupling, which narrows the ground state's gap by 0.14 eV. Unless it is said below, a deep level stays put while those edges move, so its depth changes by that edge's shift.", "The defect is neutral at every Fermi level, with no level in the gap.", "At a charge of 0, it has 4 Cd at 2.65 Å, where S had 4 Cd at 2.56 Å.", "These energies put the crystal 24 meV per atom above its competing phases of other formulas, which is within the functional's error, so it is taken as level with them, which narrows the chemical potentials' range or fixes them.", "With the Fermi level at the valence-band top, the formation energy is 1.12 eV at a charge of +2. By these runs that charge is never stable, and in a larger cell the defect may not keep it.", "When neutral it costs about nothing, so it mixes freely with the host."]}, "run_times": {"this_property": ["Our DFT code, r²SCAN single point, 2 runs (8 atoms): 6 s (75 k-points) and 24 s (200 k-points) on 4 vCPUs.", "Our DFT code, r²SCAN single point with band energies, 3 runs (8 atoms, 75 k-points): from 10 s (bands at 4 k-points) to 15 s (bands at 3 k-points) on 4 vCPUs (Intel Xeon), summing to 36 s.", "Our DFT code, HSE06 single point (8 atoms, 75 k-points): 44 s on 16 vCPUs (AMD EPYC).", "Our DFT code, r²SCAN DFPT Γ-point phonons, permittivity and Born charges with their ground state (8 atoms, 5×5×5 k-mesh, 8×8×8 k-mesh for the density and further k-points of its own for the field's response): 2.3 min on 16 vCPUs (AMD EPYC).", "pydefect, finite-size charge corrections, 13 runs: 2 to 3 s each on 4 vCPUs (AMD EPYC), summing to 37 s.", "Its runs, timed or not, include those on the perfect crystal, and any on an element, but not those behind its hull of competing phases."]}}